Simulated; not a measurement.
{"material": "Pb on CdTe(001)", "family": "semiconductors under one contact", "design": {"semiconductor": "CdTe", "face": "(001)", "contact": "Pb"}, "name": "Pb on CdTe(001)", "semiconductor": "CdTe", "semiconductor_face": "(001)", "contact": "Pb", "contact_structure": "fcc", "contact_space_group": "Fm-3m", "spin": "none, so any magnetic order is left out", "terminating_element": null, "segregated_element": null, "method": "Periodic cells of alternating semiconductor and contact, each with two interfaces and its own orientation of the contact, which takes the strain. The learned potential PET-MAD chose each cell's endings and arrangement. Our DFT code then relaxed all but the semiconductor's middle in r²SCAN (PAW, 480 eV). A barrier joins r²SCAN's Fermi level to the bulk's HSE06 band edges through the electrostatic potential in that middle, with spin–orbit coupling in the valence edge. It and the interface energy are means of the cell's two interfaces. The interface energy is against the bulk semiconductor and the strained contact, whose strain energy is the learned potential's, at the chemical potentials given, which are in the middle of any range that is left free, and against the pure element for any added atoms. That with no reservoir has each cell at the potentials that favour it least, of those that the two crystals allow. A relaxation has settled once its forces are under 0.12 eV/Å and the next step promises under 0.03 eV, or once they are under 0.35 eV/Å and two steps have gained under 0.03 eV.", "check_against_measurements": {"summary": "The calculated electron barriers were compared with 84 published values, for cleanly laid metals and a few silicides on 16 semiconductors, and their difference between two semiconductors under one contact was 0.42 eV off (root mean square), or 0.38 eV without two partly finished cases. Diamond, SiC, GaN and ZnO were then set aside, as their barriers had been 0.6 to 1.2 eV off in separate checks of changing the contact, and on the other eleven it was 0.30 eV off, against 0.58 eV for predicting none, with barriers that were 0.16 eV too low on average, and nearly 0.4 eV on ZnS, ZnTe and CdTe. The difference between two contacts on one III–V crystal was worse than predicting none, and so was that between two nitrides or other such compounds on Si or Ge. On Ge, counting a later comparison, six of the seven contacts that were calculated under 0.35 eV measure 0.49 to 0.60. The ordered alloys, InAs, GaSb, AlSb, AlP, BP, BAs, BeTe, CdSe, the polar faces of CdS, compound contacts on any of these but Si and Ge, hole barriers, interface energies and the effect of changing the face are unchecked.", "properties": {"electron barrier": {"bar": "missed, with an error in a change of 0.42 eV, against a bar of 0.40 and 1.50 for predicting no change, once two partly finished cases are counted", "least_change_taken_as_resolved": "0.45 eV"}}, "failed": {"a barrier's change between two contacts on one III–V crystal": "an error in a change of 0.22 eV, against a bar of 0.40 and 0.17 for predicting no change", "a barrier's change between two nitrides or other such compounds on Si or Ge": "an error in a change of 0.36 eV, against a bar of 0.40 and 0.26 for predicting no change"}}, "notes": ["every interface is clean and at 0 K; the search lets the outer 3 to 4 Å of each crystal mix, which for a reactive metal can take up most or all of the contact, as that may be only 11 Å thick", "the search is short and can miss the lowest arrangement, and the barriers have no image lowering or band bending", "the k-mesh is shifted to leave out the zone's centre, so states at a band's very edge aren't sampled; a negative barrier means that the Fermi level lies in the band, and its size is rough", "VASP supplied the band edges' small steps from the k-mesh to the true extrema, and the spin–orbit shift"], "caution": "Some of these results are doubtful; see the notes after them.", "electron_barrier_eV": 0.28, "hole_barrier_eV": 0.96, "hse06_band_gap_eV": 1.24, "interface_energy_J_per_m2": 0.3, "interface_energy_with_no_reservoir_J_per_m2": 0.58, "values_are": "means over the cells", "cells_without_a_result": 0, "barrier_standard_error_eV": 0.08, "barrier_standard_error_is": "from the 0.14 eV by which such a contact's cells usually scatter", "chemical_potentials_against_the_elements_eV": {"Cd": -0.57, "Te": -0.57, "Pb": 0.0}, "cells": [{"contact_face": "(100)", "contact_strains_percent": [-2.1, -2.1], "area_angstrom2": 107.6, "formula": "Cd35Pb47Te44", "electron_barrier_eV": 0.22, "hole_barrier_eV": 1.03, "interface_energy_J_per_m2": 0.28, "k_mesh": [4, 4, 1], "largest_force_eV_per_angstrom": 0.067, "relaxation_settled": true, "thickest_mixed_layer_angstrom": 1.3, "contact_atoms": 47, "contact_atoms_over_3.6_angstrom_from_the_semiconductors": 28, "structure_from_the_learned_potential": {"lattice_angstrom": [[4.639, 9.278, 0.0], [-9.278, 4.639, 0.0], [1.446, 3.033, 41.435]], "species": ["Pb", "Pb", "Pb", "Pb", "Pb", "Pb", "Pb", "Pb", "Pb", "Te", "Pb", "Te", "Pb", "Pb", "Pb", "Pb", "Pb", "Te", "Te", "Te", "Te", "Te", "Cd", "Cd", "Cd", "Cd", "Cd", "Te", "Te", "Te", "Te", "Te", "Cd", "Cd", "Cd", "Cd", "Cd", "Te", "Te", "Te", "Te", "Te", "Cd", "Cd", "Cd", "Cd", "Cd", "Te", "Te", "Te", "Te", "Te", "Cd", "Cd", "Cd", "Cd", "Cd", "Te", "Te", "Te", "Te", "Te", "Cd", "Cd", "Cd", "Cd", "Cd", "Te", "Te", "Te", "Te", "Te", "Cd", "Cd", "Cd", "Cd", "Cd", "Te", "Te", "Te", "Te", "Te", "Cd", "Cd", "Cd", "Cd", "Cd", "Te", "Te", "Te", "Te", "Te", "Pb", "Pb", "Pb", "Pb", "Pb", "Te", "Te", "Pb", "Pb", "Pb", "Pb", "Pb", "Pb", "Pb", "Pb", "Pb", "Pb", "Pb", "Pb", "Pb", "Pb", "Pb", "Pb", "Pb", "Pb", "Pb", "Pb", "Pb", "Pb", "Pb", "Pb", "Pb", "Pb", "Pb"], "cartesian_positions_angstrom": [[-4.217, 4.957, -17.022], [-2.867, 8.06, -17.069], [-6.06, 9.538, -17.204], [-1.108, 11.222, -17.058], [-7.343, 6.458, -17.057], [0.234, 6.391, -17.078], [-1.174, 3.316, -16.884], [1.967, 9.527, -16.929], [-4.266, 12.61, -16.835], [-4.206, 9.995, -14.686], [0.012, 1.143, -14.558], [-0.152, 8.22, -14.515], [2.605, 7.273, -13.462], [-6.396, 7.023, -13.481], [-2.822, 2.228, -13.474], [-2.881, 7.159, -13.368], [-1.602, 11.219, -13.42], [-6.905, 4.573, -11.655], [-2.315, 4.615, -11.607], [2.239, 4.742, -11.603], [2.35, 9.42, -11.304], [-2.325, 9.24, -11.215], [-4.62, 4.615, -9.917], [-0.041, 4.605, -9.886], [-9.114, 4.69, -9.838], [-4.822, 9.346, -9.809], [0.054, 9.21, -9.629], [-4.656, 6.955, -8.27], [0.047, 2.34, -8.198], [-4.635, 11.654, -8.197], [-4.623, 2.357, -8.18], [0.001, 6.852, -8.141], [2.342, 6.959, -6.527], [-2.285, 2.32, -6.55], [-2.369, 6.958, -6.554], [-2.308, 11.596, -6.542], [-6.913, 6.957, -6.542], [2.32, 9.278, -4.92], [-2.32, 4.639, -4.92], [-2.32, 9.278, -4.92], [-6.959, 4.639, -4.92], [-6.959, 9.278, -4.92], [-4.639, 9.278, -3.28], [0.0, 0.0, -3.28], [0.0, 4.639, -3.28], [0.0, 9.278, -3.28], [-4.639, 4.639, -3.28], [-4.639, 11.598, -1.64], [0.0, 2.32, -1.64], [0.0, 6.959, -1.64], [0.0, 11.598, -1.64], [-4.639, 6.959, -1.64], [-2.32, 6.959, 0.0], [-2.32, 11.598, 0.0], [-6.959, 6.959, 0.0], [2.32, 6.959, 0.0], [-2.32, 2.32, 0.0], [-2.32, 9.278, 1.64], [-6.959, 4.639, 1.64], [-6.959, 9.278, 1.64], [2.32, 9.278, 1.64], [-2.32, 4.639, 1.64], [0.0, 4.639, 3.28], [0.0, 9.278, 3.28], [-4.639, 4.639, 3.28], [-4.639, 9.278, 3.28], [0.0, 0.0, 3.28], [0.0, 6.959, 4.92], [0.0, 11.598, 4.92], [-4.639, 6.959, 4.92], [-4.639, 11.598, 4.92], [0.0, 2.32, 4.92], [-6.958, 6.992, 6.55], [2.322, 6.961, 6.531], [-2.316, 2.274, 6.541], [-2.322, 6.932, 6.537], [-2.316, 11.586, 6.541], [2.248, 4.674, 8.224], [-2.376, 9.256, 8.172], [-6.914, 4.648, 8.173], [-2.277, 4.606, 8.185], [2.324, 9.25, 8.22], [-4.706, 9.322, 9.808], [-4.582, 4.601, 9.794], [0.052, 0.064, 9.781], [-0.05, 9.177, 9.766], [-0.037, 4.712, 9.906], [-4.494, 6.968, 11.376], [-4.534, 11.657, 11.469], [-0.135, 7.006, 11.629], [-0.084, 11.494, 11.398], [0.052, 2.339, 11.512], [-2.418, 7.818, 13.642], [-6.757, 6.381, 13.284], [2.36, 7.34, 13.347], [-2.365, 1.71, 13.282], [-2.274, 11.125, 13.557], [-6.272, 9.167, 14.302], [-3.208, 4.411, 14.208], [-1.938, 5.697, 16.676], [-6.818, 4.014, 16.47], [-3.715, 2.522, 16.67], [-5.116, 6.986, 16.766], [1.012, 4.084, 16.717], [2.529, 7.337, 16.845], [-0.545, 8.777, 16.686], [-0.506, 1.07, 16.719], [-3.635, 10.2, 16.756], [-1.363, 11.016, 19.194], [1.801, 9.527, 19.26], [-4.364, 12.64, 19.134], [-2.847, 7.928, 19.254], [0.28, 6.447, 19.259], [-5.95, 9.458, 19.052], [-4.407, 4.764, 19.13], [-1.372, 3.287, 19.207], [-7.498, 6.377, 19.172], [-0.581, 8.738, 21.848], [2.436, 7.053, 21.811], [-3.618, 10.265, 21.826], [-2.003, 5.638, 22.018], [1.037, 4.022, 21.987], [-5.12, 7.177, 21.969], [-3.627, 2.57, 22.069], [-0.563, 1.02, 21.908], [-6.726, 4.115, 21.97]]}, "structure_relaxed_in_r2scan": {"lattice_angstrom": [[4.639, 9.278, 0.0], [-9.278, 4.639, 0.0], [1.493, 3.023, 41.376]], "species": ["Pb", "Pb", "Pb", "Pb", "Pb", "Pb", "Pb", "Pb", "Pb", "Te", "Pb", "Te", "Pb", "Pb", "Pb", "Pb", "Pb", "Te", "Te", "Te", "Te", "Te", "Cd", "Cd", "Cd", "Cd", "Cd", "Te", "Te", "Te", "Te", "Te", "Cd", "Cd", "Cd", "Cd", "Cd", "Te", "Te", "Te", "Te", "Te", "Cd", "Cd", "Cd", "Cd", "Cd", "Te", "Te", "Te", "Te", "Te", "Cd", "Cd", "Cd", "Cd", "Cd", "Te", "Te", "Te", "Te", "Te", "Cd", "Cd", "Cd", "Cd", "Cd", "Te", "Te", "Te", "Te", "Te", "Cd", "Cd", "Cd", "Cd", "Cd", "Te", "Te", "Te", "Te", "Te", "Cd", "Cd", "Cd", "Cd", "Cd", "Te", "Te", "Te", "Te", "Te", "Pb", "Pb", "Pb", "Pb", "Pb", "Te", "Te", "Pb", "Pb", "Pb", "Pb", "Pb", "Pb", "Pb", "Pb", "Pb", "Pb", "Pb", "Pb", "Pb", "Pb", "Pb", "Pb", "Pb", "Pb", "Pb", "Pb", "Pb", "Pb", "Pb", "Pb", "Pb", "Pb", "Pb"], "cartesian_positions_angstrom": [[-4.286, 4.944, -17.036], [-2.856, 8.009, -17.099], [-6.082, 9.535, -17.189], [-1.197, 11.267, -17.028], [-7.338, 6.482, -17.049], [0.134, 6.414, -17.121], [-1.17, 3.256, -16.939], [1.975, 9.546, -16.93], [-4.286, 12.641, -16.796], [-4.172, 9.993, -14.676], [0.03, 1.148, -14.539], [-0.075, 8.301, -14.497], [2.63, 7.276, -13.452], [-6.37, 7.024, -13.501], [-2.83, 2.182, -13.513], [-2.83, 7.166, -13.411], [-1.62, 11.212, -13.415], [-6.9, 4.585, -11.633], [-2.308, 4.602, -11.609], [2.258, 4.73, -11.591], [2.356, 9.421, -11.286], [-2.323, 9.212, -11.212], [-4.605, 4.615, -9.941], [-0.039, 4.598, -9.921], [-9.108, 4.706, -9.845], [-4.806, 9.348, -9.819], [0.047, 9.196, -9.651], [-4.653, 6.949, -8.262], [0.043, 2.35, -8.185], [-4.634, 11.658, -8.192], [-4.627, 2.35, -8.185], [0.004, 6.841, -8.142], [2.339, 6.96, -6.546], [-2.299, 2.32, -6.568], [-2.364, 6.96, -6.573], [-2.308, 11.596, -6.56], [-6.914, 6.958, -6.558], [2.32, 9.278, -4.92], [-2.32, 4.639, -4.92], [-2.32, 9.278, -4.92], [-6.959, 4.639, -4.92], [-6.959, 9.278, -4.92], [-4.639, 9.278, -3.28], [0.0, 0.0, -3.28], [0.0, 4.639, -3.28], [0.0, 9.278, -3.28], [-4.639, 4.639, -3.28], [-4.639, 11.598, -1.64], [0.0, 2.32, -1.64], [0.0, 6.959, -1.64], [0.0, 11.598, -1.64], [-4.639, 6.959, -1.64], [-2.32, 6.959, 0.0], [-2.32, 11.598, 0.0], [-6.959, 6.959, 0.0], [2.32, 6.959, 0.0], [-2.32, 2.32, 0.0], [-2.32, 9.278, 1.64], [-6.959, 4.639, 1.64], [-6.959, 9.278, 1.64], [2.32, 9.278, 1.64], [-2.32, 4.639, 1.64], [0.0, 4.639, 3.28], [0.0, 9.278, 3.28], [-4.639, 4.639, 3.28], [-4.639, 9.278, 3.28], [0.0, 0.0, 3.28], [0.0, 6.959, 4.92], [0.0, 11.598, 4.92], [-4.639, 6.959, 4.92], [-4.639, 11.598, 4.92], [0.0, 2.32, 4.92], [-6.958, 6.981, 6.57], [2.321, 6.964, 6.554], [-2.317, 2.272, 6.558], [-2.324, 6.94, 6.557], [-2.318, 11.596, 6.561], [2.238, 4.67, 8.22], [-2.365, 9.264, 8.173], [-6.914, 4.648, 8.19], [-2.272, 4.603, 8.18], [2.332, 9.253, 8.226], [-4.713, 9.337, 9.813], [-4.567, 4.589, 9.82], [0.052, 0.072, 9.826], [-0.046, 9.181, 9.799], [-0.045, 4.692, 9.945], [-4.518, 6.973, 11.347], [-4.502, 11.654, 11.466], [-0.154, 7.0, 11.629], [-0.061, 11.494, 11.418], [0.034, 2.334, 11.544], [-2.498, 7.741, 13.644], [-6.738, 6.343, 13.321], [2.374, 7.344, 13.343], [-2.373, 1.737, 13.368], [-2.263, 11.229, 13.613], [-6.213, 9.165, 14.287], [-3.249, 4.482, 14.238], [-1.976, 5.668, 16.737], [-6.752, 4.069, 16.53], [-3.759, 2.415, 16.694], [-5.102, 7.035, 16.708], [0.984, 4.119, 16.65], [2.551, 7.316, 16.859], [-0.57, 8.731, 16.737], [-0.48, 1.102, 16.715], [-3.635, 10.227, 16.795], [-1.35, 11.009, 19.261], [1.831, 9.515, 19.263], [-4.347, 12.704, 19.077], [-2.881, 7.941, 19.248], [0.284, 6.457, 19.269], [-5.945, 9.484, 19.016], [-4.417, 4.744, 19.009], [-1.437, 3.275, 19.123], [-7.477, 6.471, 19.105], [-0.587, 8.671, 21.757], [2.448, 7.038, 21.779], [-3.601, 10.26, 21.81], [-1.996, 5.612, 22.011], [1.063, 3.996, 21.888], [-5.123, 7.166, 21.977], [-3.63, 2.63, 22.054], [-0.57, 0.996, 21.97], [-6.743, 4.087, 21.975]]}}, {"contact_face": "(110)", "contact_strains_percent": [3.8, -2.1], "area_angstrom2": 107.6, "formula": "Cd35Pb46Te41", "electron_barrier_eV": 0.3, "hole_barrier_eV": 0.95, "interface_energy_J_per_m2": 0.31, "rough_electron_barriers_at_the_semiconductors_upper_and_lower_faces_from_the_field_in_its_middle_eV": [0.15, 0.45], "k_mesh": [4, 4, 1], "largest_force_eV_per_angstrom": 0.067, "relaxation_settled": true, "thickest_mixed_layer_angstrom": 1.2, "contact_atoms": 46, "contact_atoms_over_3.6_angstrom_from_the_semiconductors": 35, "structure_from_the_learned_potential": {"lattice_angstrom": [[4.639, 9.278, 0.0], [-9.278, 4.639, 0.0], [1.815, -1.474, 39.806]], "species": ["Pb", "Pb", "Pb", "Pb", "Pb", "Pb", "Pb", "Pb", "Pb", "Pb", "Pb", "Pb", "Te", "Te", "Te", "Te", "Te", "Cd", "Cd", "Cd", "Cd", "Cd", "Te", "Te", "Te", "Te", "Te", "Cd", "Cd", "Cd", "Cd", "Cd", "Te", "Te", "Te", "Te", "Te", "Cd", "Cd", "Cd", "Cd", "Cd", "Te", "Te", "Te", "Te", "Te", "Cd", "Cd", "Cd", "Cd", "Cd", "Te", "Te", "Te", "Te", "Te", "Cd", "Cd", "Cd", "Cd", "Cd", "Te", "Te", "Te", "Te", "Te", "Cd", "Cd", "Cd", "Cd", "Cd", "Te", "Te", "Te", "Te", "Te", "Cd", "Cd", "Cd", "Cd", "Cd", "Te", "Te", "Te", "Te", "Te", "Pb", "Pb", "Pb", "Pb", "Pb", "Te", "Pb", "Pb", "Pb", "Pb", "Pb", "Pb", "Pb", "Pb", "Pb", "Pb", "Pb", "Pb", "Pb", "Pb", "Pb", "Pb", "Pb", "Pb", "Pb", "Pb", "Pb", "Pb", "Pb", "Pb", "Pb", "Pb", "Pb", "Pb", "Pb"], "cartesian_positions_angstrom": [[1.582, 8.792, -15.904], [-1.61, 9.845, -15.97], [-6.951, 6.968, -15.672], [-0.782, 3.863, -15.597], [-3.878, 5.4, -15.581], [-4.667, 11.621, -15.281], [-0.125, 0.789, -14.12], [-4.468, 8.514, -14.166], [-1.563, 6.998, -13.427], [-3.043, 2.32, -13.426], [1.804, 6.848, -13.222], [-1.768, 11.723, -13.237], [-6.933, 8.997, -11.609], [-6.954, 4.915, -11.595], [-2.306, 4.657, -11.512], [2.287, 9.25, -11.389], [-2.253, 9.327, -11.391], [-4.518, 13.879, -9.85], [-4.738, 9.314, -9.856], [-4.68, 4.722, -9.881], [0.074, 4.554, -9.891], [0.016, 9.278, -9.653], [-4.627, 11.596, -8.2], [-4.624, 2.408, -8.193], [0.01, 6.87, -8.198], [-4.627, 7.004, -8.198], [0.011, 2.279, -8.2], [2.33, 6.958, -6.55], [-2.299, 2.323, -6.55], [-2.309, 6.954, -6.551], [-2.302, 11.598, -6.549], [-6.945, 6.958, -6.556], [2.32, 9.278, -4.92], [-2.32, 4.639, -4.92], [-2.32, 9.278, -4.92], [-6.959, 4.639, -4.92], [-6.959, 9.278, -4.92], [-4.639, 9.278, -3.28], [0.0, 0.0, -3.28], [0.0, 4.639, -3.28], [0.0, 9.278, -3.28], [-4.639, 4.639, -3.28], [-4.639, 11.598, -1.64], [0.0, 2.32, -1.64], [0.0, 6.959, -1.64], [0.0, 11.598, -1.64], [-4.639, 6.959, -1.64], [-2.32, 6.959, 0.0], [-2.32, 11.598, 0.0], [-6.959, 6.959, 0.0], [2.32, 6.959, 0.0], [-2.32, 2.32, 0.0], [-2.32, 9.278, 1.64], [-6.959, 4.639, 1.64], [-6.959, 9.278, 1.64], [2.32, 9.278, 1.64], [-2.32, 4.639, 1.64], [0.0, 4.639, 3.28], [0.0, 9.278, 3.28], [-4.639, 4.639, 3.28], [-4.639, 9.278, 3.28], [0.0, 0.0, 3.28], [0.0, 6.959, 4.92], [0.0, 11.598, 4.92], [-4.639, 6.959, 4.92], [-4.639, 11.598, 4.92], [0.0, 2.32, 4.92], [-6.954, 6.922, 6.531], [2.319, 6.993, 6.531], [-2.314, 2.344, 6.539], [-2.318, 6.955, 6.564], [-2.322, 11.574, 6.538], [2.311, 4.637, 8.133], [-6.977, 4.617, 8.197], [2.335, 9.3, 8.197], [-2.348, 4.63, 8.23], [-2.307, 9.284, 8.225], [4.641, 9.279, 9.836], [-4.684, 9.299, 9.768], [0.034, 4.596, 9.774], [0.038, 9.392, 9.835], [-4.686, 4.502, 9.847], [-4.718, 6.928, 11.382], [0.045, 6.976, 11.378], [-0.119, 2.341, 11.518], [-4.541, 11.563, 11.507], [-0.011, 11.581, 11.675], [2.367, 7.432, 13.334], [-7.03, 6.524, 13.364], [-2.337, 6.998, 13.324], [-2.316, 3.491, 13.496], [-2.37, 10.471, 13.522], [2.287, 4.665, 14.639], [-3.311, 13.093, 15.466], [-1.554, 0.956, 15.47], [-4.335, 8.109, 15.841], [-4.752, 2.478, 15.672], [-0.378, 5.884, 15.827], [0.424, 8.769, 17.017], [-2.2, 3.785, 17.344], [-2.686, 10.305, 17.391], [-5.353, 5.368, 17.167], [3.4, 7.068, 17.154], [0.939, 2.366, 17.2], [-2.393, 7.029, 18.767], [-4.785, 2.43, 19.266], [-5.465, 8.594, 18.96], [-7.92, 3.994, 18.909], [0.67, 5.434, 18.938], [-1.674, 0.811, 18.968], [-5.128, 5.58, 20.708], [-2.873, 10.077, 20.816], [1.058, 2.405, 20.753], [3.347, 7.003, 20.641], [-2.042, 4.025, 20.78], [0.214, 8.508, 20.516], [-7.848, 3.995, 22.348], [-5.481, 8.619, 22.708], [-1.656, 0.996, 22.457], [0.662, 5.364, 22.52], [-4.827, 2.381, 22.725], [-2.444, 7.011, 22.301]]}, "structure_relaxed_in_r2scan": {"lattice_angstrom": [[4.639, 9.278, 0.0], [-9.278, 4.639, 0.0], [1.818, -1.437, 39.752]], "species": ["Pb", "Pb", "Pb", "Pb", "Pb", "Pb", "Pb", "Pb", "Pb", "Pb", "Pb", "Pb", "Te", "Te", "Te", "Te", "Te", "Cd", "Cd", "Cd", "Cd", "Cd", "Te", "Te", "Te", "Te", "Te", "Cd", "Cd", "Cd", "Cd", "Cd", "Te", "Te", "Te", "Te", "Te", "Cd", "Cd", "Cd", "Cd", "Cd", "Te", "Te", "Te", "Te", "Te", "Cd", "Cd", "Cd", "Cd", "Cd", "Te", "Te", "Te", "Te", "Te", "Cd", "Cd", "Cd", "Cd", "Cd", "Te", "Te", "Te", "Te", "Te", "Cd", "Cd", "Cd", "Cd", "Cd", "Te", "Te", "Te", "Te", "Te", "Cd", "Cd", "Cd", "Cd", "Cd", "Te", "Te", "Te", "Te", "Te", "Pb", "Pb", "Pb", "Pb", "Pb", "Te", "Pb", "Pb", "Pb", "Pb", "Pb", "Pb", "Pb", "Pb", "Pb", "Pb", "Pb", "Pb", "Pb", "Pb", "Pb", "Pb", "Pb", "Pb", "Pb", "Pb", "Pb", "Pb", "Pb", "Pb", "Pb", "Pb", "Pb", "Pb", "Pb"], "cartesian_positions_angstrom": [[1.666, 8.864, -15.853], [-1.69, 9.771, -16.064], [-6.928, 6.982, -15.712], [-0.826, 3.734, -15.6], [-3.804, 5.443, -15.621], [-4.627, 11.633, -15.272], [-0.156, 0.765, -14.129], [-4.422, 8.548, -14.265], [-1.573, 7.026, -13.385], [-3.098, 2.282, -13.463], [1.812, 6.814, -13.215], [-1.812, 11.757, -13.241], [-6.968, 8.971, -11.59], [-6.942, 4.931, -11.571], [-2.312, 4.65, -11.532], [2.272, 9.253, -11.378], [-2.262, 9.331, -11.373], [-4.524, 13.889, -9.868], [-4.757, 9.303, -9.881], [-4.672, 4.728, -9.894], [0.056, 4.562, -9.899], [0.008, 9.282, -9.653], [-4.637, 11.594, -8.211], [-4.632, 2.413, -8.189], [0.001, 6.873, -8.19], [-4.629, 7.001, -8.192], [-0.004, 2.286, -8.195], [2.324, 6.958, -6.564], [-2.314, 2.323, -6.559], [-2.316, 6.956, -6.559], [-2.317, 11.598, -6.566], [-6.957, 6.959, -6.571], [2.32, 9.278, -4.92], [-2.32, 4.639, -4.92], [-2.32, 9.278, -4.92], [-6.959, 4.639, -4.92], [-6.959, 9.278, -4.92], [-4.639, 9.278, -3.28], [0.0, 0.0, -3.28], [0.0, 4.639, -3.28], [0.0, 9.278, -3.28], [-4.639, 4.639, -3.28], [-4.639, 11.598, -1.64], [0.0, 2.32, -1.64], [0.0, 6.959, -1.64], [0.0, 11.598, -1.64], [-4.639, 6.959, -1.64], [-2.32, 6.959, 0.0], [-2.32, 11.598, 0.0], [-6.959, 6.959, 0.0], [2.32, 6.959, 0.0], [-2.32, 2.32, 0.0], [-2.32, 9.278, 1.64], [-6.959, 4.639, 1.64], [-6.959, 9.278, 1.64], [2.32, 9.278, 1.64], [-2.32, 4.639, 1.64], [0.0, 4.639, 3.28], [0.0, 9.278, 3.28], [-4.639, 4.639, 3.28], [-4.639, 9.278, 3.28], [0.0, 0.0, 3.28], [0.0, 6.959, 4.92], [0.0, 11.598, 4.92], [-4.639, 6.959, 4.92], [-4.639, 11.598, 4.92], [0.0, 2.32, 4.92], [-6.957, 6.927, 6.544], [2.317, 6.987, 6.54], [-2.316, 2.349, 6.56], [-2.32, 6.962, 6.582], [-2.323, 11.571, 6.561], [2.312, 4.639, 8.139], [-6.979, 4.622, 8.205], [2.329, 9.293, 8.193], [-2.348, 4.638, 8.244], [-2.299, 9.283, 8.247], [4.628, 9.272, 9.853], [-4.69, 9.291, 9.799], [0.04, 4.62, 9.807], [0.05, 9.36, 9.878], [-4.69, 4.537, 9.88], [-4.74, 6.942, 11.42], [0.066, 6.974, 11.43], [-0.203, 2.344, 11.491], [-4.518, 11.561, 11.507], [-0.014, 11.588, 11.673], [2.4, 7.398, 13.397], [-7.132, 6.455, 13.326], [-2.364, 7.149, 13.354], [-2.354, 3.538, 13.489], [-2.352, 10.53, 13.516], [2.174, 4.575, 14.572], [-3.327, 13.133, 15.506], [-1.501, 1.019, 15.396], [-4.472, 8.086, 15.849], [-4.777, 2.443, 15.768], [-0.432, 5.956, 15.817], [0.532, 8.786, 16.945], [-2.2, 3.819, 17.35], [-2.656, 10.208, 17.406], [-5.357, 5.289, 17.226], [3.418, 6.9, 17.085], [0.914, 2.37, 17.224], [-2.366, 7.07, 18.682], [-4.753, 2.41, 19.25], [-5.407, 8.718, 18.927], [-7.95, 3.972, 18.873], [0.702, 5.404, 18.883], [-1.678, 0.757, 18.833], [-5.133, 5.536, 20.705], [-2.92, 10.078, 20.784], [1.116, 2.337, 20.767], [3.363, 7.078, 20.644], [-1.979, 4.024, 20.79], [0.214, 8.537, 20.434], [-7.727, 3.948, 22.294], [-5.516, 8.761, 22.765], [-1.616, 1.027, 22.33], [0.7, 5.339, 22.44], [-4.689, 2.396, 22.74], [-2.509, 7.016, 22.181]]}}, {"contact_face": "(100)", "contact_strains_percent": [3.8, 3.8], "area_angstrom2": 107.6, "formula": "Cd35Pb41Te40", "electron_barrier_eV": 0.34, "hole_barrier_eV": 0.9, "interface_energy_J_per_m2": 0.3, "k_mesh": [4, 4, 1], "largest_force_eV_per_angstrom": 0.054, "relaxation_settled": true, "thickest_mixed_layer_angstrom": 0.0, "contact_atoms": 41, "contact_atoms_over_3.6_angstrom_from_the_semiconductors": 32, "structure_from_the_learned_potential": {"lattice_angstrom": [[4.639, 9.278, 0.0], [-9.278, 4.639, 0.0], [4.571, 2.258, 38.372]], "species": ["Pb", "Pb", "Pb", "Pb", "Pb", "Pb", "Pb", "Pb", "Pb", "Pb", "Pb", "Pb", "Pb", "Te", "Te", "Te", "Te", "Te", "Cd", "Cd", "Cd", "Cd", "Cd", "Te", "Te", "Te", "Te", "Te", "Cd", "Cd", "Cd", "Cd", "Cd", "Te", "Te", "Te", "Te", "Te", "Cd", "Cd", "Cd", "Cd", "Cd", "Te", "Te", "Te", "Te", "Te", "Cd", "Cd", "Cd", "Cd", "Cd", "Te", "Te", "Te", "Te", "Te", "Cd", "Cd", "Cd", "Cd", "Cd", "Te", "Te", "Te", "Te", "Te", "Cd", "Cd", "Cd", "Cd", "Cd", "Te", "Te", "Te", "Te", "Te", "Cd", "Cd", "Cd", "Cd", "Cd", "Te", "Te", "Te", "Te", "Te", "Pb", "Pb", "Pb", "Pb", "Pb", "Pb", "Pb", "Pb", "Pb", "Pb", "Pb", "Pb", "Pb", "Pb", "Pb", "Pb", "Pb", "Pb", "Pb", "Pb", "Pb", "Pb", "Pb", "Pb", "Pb", "Pb", "Pb", "Pb"], "cartesian_positions_angstrom": [[2.714, 7.522, -16.143], [-2.61, 1.77, -16.135], [-4.102, 4.868, -15.872], [-5.064, 9.058, -15.866], [-7.396, 4.23, -15.882], [-1.764, 9.698, -15.878], [0.595, 2.887, -15.795], [-0.48, 6.402, -15.792], [-6.283, 6.848, -13.542], [-2.91, 7.089, -13.542], [-5.611, 11.564, -13.198], [-3.642, 2.355, -13.207], [-2.307, 11.606, -13.063], [2.329, 9.28, -11.636], [-6.891, 9.244, -11.611], [-2.368, 4.674, -11.612], [-6.93, 4.797, -11.302], [-2.328, 9.143, -11.295], [0.007, 4.632, -9.967], [0.12, 9.182, -9.81], [-0.097, 0.093, -9.809], [-4.722, 9.256, -9.749], [-4.538, 4.658, -9.754], [0.023, 11.551, -8.224], [0.039, 6.875, -8.21], [-4.642, 11.645, -8.224], [-0.02, 2.399, -8.206], [-4.63, 6.958, -8.119], [2.352, 6.953, -6.54], [-2.33, 2.324, -6.539], [-2.271, 6.96, -6.539], [-2.308, 11.597, -6.568], [-6.984, 6.956, -6.538], [2.32, 9.278, -4.92], [-2.32, 4.639, -4.92], [-2.32, 9.278, -4.92], [-6.959, 4.639, -4.92], [-6.959, 9.278, -4.92], [-4.639, 9.278, -3.28], [0.0, 0.0, -3.28], [0.0, 4.639, -3.28], [0.0, 9.278, -3.28], [-4.639, 4.639, -3.28], [-4.639, 11.598, -1.64], [0.0, 2.32, -1.64], [0.0, 6.959, -1.64], [0.0, 11.598, -1.64], [-4.639, 6.959, -1.64], [-2.32, 6.959, 0.0], [-2.32, 11.598, 0.0], [-6.959, 6.959, 0.0], [2.32, 6.959, 0.0], [-2.32, 2.32, 0.0], [-2.32, 9.278, 1.64], [-6.959, 4.639, 1.64], [-6.959, 9.278, 1.64], [2.32, 9.278, 1.64], [-2.32, 4.639, 1.64], [0.0, 4.639, 3.28], [0.0, 9.278, 3.28], [-4.639, 4.639, 3.28], [-4.639, 9.278, 3.28], [0.0, 0.0, 3.28], [0.0, 6.959, 4.92], [0.0, 11.598, 4.92], [-4.639, 6.959, 4.92], [-4.639, 11.598, 4.92], [0.0, 2.32, 4.92], [-6.956, 6.961, 6.569], [2.322, 6.922, 6.556], [-2.32, 2.294, 6.53], [-2.316, 6.983, 6.53], [-2.318, 11.637, 6.556], [-2.333, 4.638, 8.129], [-7.024, 4.647, 8.232], [-2.284, 9.289, 8.187], [-6.908, 9.274, 8.234], [2.266, 9.268, 8.189], [-0.041, 4.584, 9.749], [-4.619, 4.695, 9.763], [-4.529, 9.285, 9.866], [-0.118, -0.004, 9.86], [-0.008, 9.268, 9.868], [-4.672, 2.372, 11.482], [-4.668, 11.6, 11.61], [0.006, 6.888, 11.488], [0.155, 2.338, 11.531], [-4.809, 6.946, 11.536], [2.29, 5.087, 12.614], [-6.97, 4.129, 12.636], [-2.407, 6.305, 13.289], [-2.253, 2.906, 13.297], [1.757, 9.693, 15.398], [0.661, 1.68, 15.355], [-1.751, 8.73, 15.425], [-5.334, 7.475, 15.359], [2.842, 6.31, 15.596], [-2.846, 12.127, 15.596], [-0.167, 4.932, 15.488], [-4.484, 4.246, 15.503], [0.44, 7.407, 17.678], [1.843, 3.934, 17.83], [-4.076, 9.664, 17.641], [-2.832, 6.366, 17.543], [-1.82, 2.79, 17.53], [4.061, 8.767, 17.642], [-6.509, 5.225, 17.835], [-0.433, 11.031, 17.672], [-0.649, 5.082, 20.214], [0.258, 1.699, 20.193], [-4.92, 7.467, 20.188], [-4.011, 4.082, 20.22], [1.663, 9.648, 20.37], [2.928, 6.479, 20.211], [-2.953, 11.969, 20.206], [-1.689, 8.804, 20.37]]}, "structure_relaxed_in_r2scan": {"lattice_angstrom": [[4.639, 9.278, 0.0], [-9.278, 4.639, 0.0], [4.576, 2.247, 38.28]], "species": ["Pb", "Pb", "Pb", "Pb", "Pb", "Pb", "Pb", "Pb", "Pb", "Pb", "Pb", "Pb", "Pb", "Te", "Te", "Te", "Te", "Te", "Cd", "Cd", "Cd", "Cd", "Cd", "Te", "Te", "Te", "Te", "Te", "Cd", "Cd", "Cd", "Cd", "Cd", "Te", "Te", "Te", "Te", "Te", "Cd", "Cd", "Cd", "Cd", "Cd", "Te", "Te", "Te", "Te", "Te", "Cd", "Cd", "Cd", "Cd", "Cd", "Te", "Te", "Te", "Te", "Te", "Cd", "Cd", "Cd", "Cd", "Cd", "Te", "Te", "Te", "Te", "Te", "Cd", "Cd", "Cd", "Cd", "Cd", "Te", "Te", "Te", "Te", "Te", "Cd", "Cd", "Cd", "Cd", "Cd", "Te", "Te", "Te", "Te", "Te", "Pb", "Pb", "Pb", "Pb", "Pb", "Pb", "Pb", "Pb", "Pb", "Pb", "Pb", "Pb", "Pb", "Pb", "Pb", "Pb", "Pb", "Pb", "Pb", "Pb", "Pb", "Pb", "Pb", "Pb", "Pb", "Pb", "Pb", "Pb"], "cartesian_positions_angstrom": [[2.579, 7.609, -16.145], [-2.477, 1.677, -16.142], [-4.106, 4.816, -15.837], [-5.069, 9.116, -15.83], [-7.37, 4.203, -15.834], [-1.792, 9.725, -15.831], [0.557, 2.942, -15.772], [-0.447, 6.347, -15.767], [-6.286, 6.867, -13.602], [-2.912, 7.063, -13.604], [-5.65, 11.599, -13.196], [-3.608, 2.322, -13.215], [-2.312, 11.599, -13.056], [2.323, 9.283, -11.597], [-6.881, 9.245, -11.63], [-2.385, 4.67, -11.63], [-6.951, 4.812, -11.327], [-2.315, 9.116, -11.316], [0.004, 4.637, -10.018], [0.104, 9.168, -9.809], [-0.091, 0.112, -9.815], [-4.712, 9.26, -9.789], [-4.56, 4.658, -9.794], [0.014, 11.554, -8.232], [0.03, 6.857, -8.207], [-4.645, 11.646, -8.233], [-0.02, 2.419, -8.207], [-4.634, 6.958, -8.136], [2.348, 6.953, -6.558], [-2.339, 2.325, -6.558], [-2.286, 6.96, -6.554], [-2.315, 11.598, -6.584], [-6.982, 6.957, -6.553], [2.32, 9.278, -4.92], [-2.32, 4.639, -4.92], [-2.32, 9.278, -4.92], [-6.959, 4.639, -4.92], [-6.959, 9.278, -4.92], [-4.639, 9.278, -3.28], [0.0, 0.0, -3.28], [0.0, 4.639, -3.28], [0.0, 9.278, -3.28], [-4.639, 4.639, -3.28], [-4.639, 11.598, -1.64], [0.0, 2.32, -1.64], [0.0, 6.959, -1.64], [0.0, 11.598, -1.64], [-4.639, 6.959, -1.64], [-2.32, 6.959, 0.0], [-2.32, 11.598, 0.0], [-6.959, 6.959, 0.0], [2.32, 6.959, 0.0], [-2.32, 2.32, 0.0], [-2.32, 9.278, 1.64], [-6.959, 4.639, 1.64], [-6.959, 9.278, 1.64], [2.32, 9.278, 1.64], [-2.32, 4.639, 1.64], [0.0, 4.639, 3.28], [0.0, 9.278, 3.28], [-4.639, 4.639, 3.28], [-4.639, 9.278, 3.28], [0.0, 0.0, 3.28], [0.0, 6.959, 4.92], [0.0, 11.598, 4.92], [-4.639, 6.959, 4.92], [-4.639, 11.598, 4.92], [0.0, 2.32, 4.92], [-6.959, 6.955, 6.592], [2.319, 6.92, 6.575], [-2.321, 2.292, 6.549], [-2.318, 6.973, 6.548], [-2.319, 11.625, 6.574], [-2.325, 4.632, 8.144], [-7.034, 4.634, 8.242], [-2.266, 9.278, 8.203], [-6.889, 9.272, 8.246], [2.262, 9.264, 8.206], [-0.029, 4.581, 9.778], [-4.623, 4.676, 9.782], [-4.506, 9.29, 9.907], [-0.132, -0.035, 9.907], [-0.004, 9.257, 9.926], [-4.667, 2.384, 11.518], [-4.651, 11.585, 11.641], [0.018, 6.859, 11.531], [0.14, 2.324, 11.537], [-4.781, 6.932, 11.537], [2.284, 5.038, 12.651], [-6.938, 4.166, 12.67], [-2.408, 6.302, 13.372], [-2.244, 2.881, 13.378], [1.777, 9.575, 15.364], [0.676, 1.663, 15.338], [-1.782, 8.847, 15.372], [-5.339, 7.478, 15.336], [2.995, 6.478, 15.555], [-3.0, 11.94, 15.55], [0.017, 4.873, 15.412], [-4.666, 4.275, 15.416], [0.5, 7.296, 17.655], [1.927, 3.931, 17.801], [-4.044, 9.509, 17.674], [-2.773, 6.329, 17.378], [-1.87, 2.81, 17.38], [4.034, 8.904, 17.675], [-6.58, 5.215, 17.801], [-0.501, 11.129, 17.656], [-0.72, 5.106, 20.176], [0.17, 1.823, 20.13], [-4.821, 7.314, 20.128], [-3.943, 4.031, 20.178], [1.673, 9.583, 20.42], [2.847, 6.427, 20.118], [-2.879, 11.998, 20.117], [-1.686, 8.847, 20.422]]}}], "notes_on_the_results": {"notes": ["in cells 1, 2 and 3 the two interfaces together are rich in the semiconductor's anions, as the search could choose among a face's endings and add atoms; a real contact with fewer to draw on could have another barrier", "the search could add or remove atoms at the chemical potentials given, as if from a reservoir, and the interface energy includes what that gained; had the two crystals been their only source, with pure elements left over, the same cells would give 0.58 J/m², or less if those elements reacted in turn", "the calculated gap is 0.2 to 0.4 eV narrower than the measured one"]}, "run_times": ["structure search with the learned potential PET-MAD, 3 runs (116 to 126 atoms): 373 to 391 s each on 16 vCPUs (Intel Xeon).", "r²SCAN relaxation in our DFT code, 3 runs (116 to 126 atoms): 198 to 490 s each on 16 vCPUs (AMD EPYC, Intel Xeon).", "r²SCAN single point in our DFT code (126 atoms): 889 s on 60 vCPUs (AMD EPYC).", "r²SCAN single point in our DFT code, 2 runs (116 to 122 atoms): 188 to 206 s each on 60 vCPUs (AMD EPYC)."]}